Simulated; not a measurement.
{"formula": "C10H16Li4N2O10", "space_group": "P-1", "property": "spin–orbit splittings at the band edges", "method": {"name": "r²SCAN with spin–orbit coupling", "program": "dft", "known_error": "In our tests on 11 semiconductors with no atom heavier than tellurium, r²SCAN's split-off energies were typically 5% under the measured ones (in Carrier and Wei, arXiv:cond-mat/0403409), while its gaps are usually too narrow, and its spin splittings have had only one test against measurement (Sakano et al., arXiv:1205.3005)."}, "notes": ["The bands, and so the gap, were made self-consistent with spin–orbit coupling, with no atom moved.", "The crystal has an inversion, which with time reversal keeps every level twofold, so no band's spins are split.", "Coordinates of k are in the reciprocal axes of the conventional cell.", "The remaining notes are on the crystal's structure and ground state.", "The gap in r²SCAN+rVV10 is typically 20 to 30% too narrow, by our tests."], "caution": "The crystal's structure or ground state is in some doubt; see the notes after the results.", "structure": {"cell": {"a": 5.383, "b": 8.376, "c": 8.357, "alpha": 90.74, "beta": 92.82, "gamma": 111.86}, "sites": [["Li", "2i", 0.0876, 0.3043, 0.408], ["Li", "2i", 0.1112, 0.9143, 0.3583], ["C", "2i", 0.0388, 0.0968, 0.01], ["C", "2i", 0.0261, 0.4267, 0.736], ["C", "2i", 0.1561, 0.3676, 0.877], ["C", "2i", 0.3362, 0.0141, 0.7065], ["C", "2i", 0.379, 0.1716, 0.8142], ["O", "2i", 0.0522, 0.6709, 0.389], ["O", "2i", 0.0016, 0.5682, 0.7533], ["O", "2i", 0.1125, 0.9443, 0.6292], ["O", "2i", 0.4563, 0.3236, 0.4282], ["O", "2i", 0.4692, 0.0328, 0.3025], ["N", "2i", 0.1322, 0.1875, 0.8618], ["H", "2i", -0.0658, 0.6124, 0.014], ["H", "2i", 0.1346, 0.8744, 0.9577], ["H", "2i", 0.1932, 0.1468, 0.1088], ["H", "2i", 0.3661, 0.4571, 0.8886], ["H", "2i", 0.4866, 0.2817, 0.7425], ["H", "2i", 0.6164, 0.3759, 0.4978], ["H", "2i", 0.4847, 0.2243, 0.3794], ["H", "2i", 0.5146, 0.1733, 0.9178]], "relaxed_in": "r²SCAN+rVV10", "starting_structure": "a measured one from the Crystallography Open Database"}, "values": {"r²SCAN_gap_without_the_coupling_eV": 4.87, "r²SCAN_gap_with_the_coupling_eV": 4.87, "valence_top_at": "zone-boundary point k = (0.5, 0, 0)", "conduction_bottom_at": "near k = (0.19, 0.35, −0.46)", "valence_spin_splitting_meV": 0, "valence_spin_splitting_coefficient_α_eV_Å": 0, "conduction_spin_splitting_meV": 0, "conduction_spin_splitting_coefficient_α_eV_Å": 0}, "ground_state": {"method": "r²SCAN+rVV10", "program": "dft", "energy_above_hull_meV_per_atom": 122, "magnetic_order": "none"}, "notes_on_the_results": {"notes": ["Without the coupling, neither edge is a threefold level that lies clear of the other bands, so no split-off energy is given.", "The remaining notes are on the crystal's structure and ground state.", "The crystal's relaxation moved far from the starting structure.", "Its volume ends 8% smaller than in the measured structure from which it began."]}, "run_times": {"this_property": ["r²SCAN single point, 2 runs (42 atoms): 8 s (32 k-points) and 16 s (126 k-points) on 16 vCPUs (AMD EPYC).", "r²SCAN single point with band energies, 2 runs (42 atoms, 32 k-points): 10 s (bands at 59 k-points) and 17 s (bands at 132 k-points) on 16 vCPUs (AMD EPYC).", "r²SCAN+SOC single point with band energies (42 atoms, 32 k-points, with a search for the band edges over many further k-points): 25 s on 16 vCPUs (AMD EPYC).", "Together these used 20 vCPU-minutes."]}}